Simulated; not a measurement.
{"step": "WOCl3* → WOCl2* + Cl*", "face": "tetragonal WSi₂(112)", "about": "Part of a network of reactions for the thermal atomic layer deposition of WSi2 on itself. The slab was cut from the crystal at rev-vdW-DF2's lattice (a = 3.226, c = 7.858 Å), and is 8.4 Å thick, with its lowest 57% of atoms held and Si outermost. In rev-vdW-DF2 it had the lowest surface energy of 19 endings of 9 low-index faces that aren't polar, each in its smallest cell, at chemical potentials midway between those of the film's equilibria with its two neighbouring solids. In rev-vdW-DF2's tests of this slab with Cl, CO and an adatom, a finer k-mesh than the energies' moved an energy of adsorption by up to 0.005 eV (0.3%), a wider cell (where the site was the same) by 0.04 eV (2.4%), and more held layers by 0.09 eV (5.5%), where the percentages are of those energies' mean size. Its outer atoms shift off their symmetric places, in patterns that lie within 0.02 eV a cell of one another. The film is taken to be this form of the crystal, though it may grow in another, or be amorphous.", "method": "Plane-wave PAW DFT in our DFT code. rev-vdW-DF2 made the structures and vibrations, from starts that learned potentials proposed, and r²SCAN+rVV10, optB88-vdW and RPBE are single points on those structures. optB88-vdW is close kin to rev-vdW-DF2, so their agreement shows little, and RPBE has no dispersion, so it binds large fragments too weakly. A star marks what is adsorbed. Each fragment is alone in its cell on a clean face, where a film that grows is crowded and rough. Energies are electronic, with no zero-point energy unless they say so. The slab is W24Si60, with its lowest 48 atoms held, in a cell of 1.24 nm² by 25 Å, with a dipole correction. Its k-mesh is 2×2 shifted for structures and 3×3 for energies, which are extrapolated from a Gaussian smearing of 0.2 eV. Each energy had a search for lower electronic states. rev-vdW-DF2's also tested for a magnet, and the other methods have spin only where it found one. Wavenumbers are with the slab held still, so by the reduced mass the stretch of a bond to one of its atoms is too low, by up to about half where that atom is much the lighter. Reactants and products are each at their lowest found, and apart, from runs that aren't among those timed here. Atoms count as bonded within 1.22 times the sum of their covalent radii plus 0.1 Å, and hollows of different stacking aren't told apart.", "search": "The learned potential PET-MAD began 18 scans and 40 guesses with the bonds half made, and refined the lowest, which it also tried at 24 other places. Another learned potential climbed from 32 copies of the lowest tops. DFT tried 3 of the lowest paths, and a lower one may exist. Moves between sites and conformers are taken to be faster than the step. One calculator jumped between all these structures, which is the likely cause of any warning on its trajectory's energy.", "known_errors": ["Against 15 barriers of small molecules on Ru, Rh, Ir and NiAl, derived from measurements (three are those of functionals that match molecular beams, one of them RPBE), the mean absolute error was 0.41 eV (46% of the mean size) in rev-vdW-DF2, 0.50 (55%) in r²SCAN+rVV10, 0.35 (39%) in optB88-vdW and 0.16 (18%) in RPBE. On average rev-vdW-DF2 put the 7 from the gas 0.56 eV (77%) too low, the 5 splittings on the surface 0.29 eV (31%) too low and the 3 recombinations 0.28 eV (22%) too high. In rev-vdW-DF2, 29 differences between them of over 0.2 eV (0.87 on average) were 58% off, and 86% had the right sign. So rev-vdW-DF2 missed our pass mark (0.2 eV and 25%, with differences under 50% off and 85% right in sign). RPBE met it. Trends between faces are barely tested. No measured case had a halogen, a precursor or a large ligand, or was on Mo or a silicide.", "In all 26 whole reactions that were checked against tabulated enthalpies (of metal halides, carbonyls and RuO₄), all four methods put the way from the gaseous precursor to the film too far uphill, by a mean 1.6 to 1.9 eV a molecule (47% to 57% of the mean size). Their spread doesn't show this error, and how it's shared among the steps is unknown.", "A random 162 steps were searched again on PET-MAD alone, about three times as hard and from another seed. In rev-vdW-DF2 its top was over 0.1 eV lower (about 14% of a typical barrier) in 24, and that much higher in 11. Only 10 of the lower ones were converged saddles that lead to the products, and those were at most 0.5 eV lower.", "As a test of the program alone, VASP made r²SCAN+rVV10 single points on the same structures for 1099 steps of smaller fragments without spin. Its barriers differed from our DFT code's by a mean 0.004 eV (0.6% of their mean size), and by at most 0.03."], "outcome": "The top is a saddle that was converged on DFT's forces, with a negative curvature along its mode. DFT relaxations from its two sides gave the structures before and after it. Those could stop at 0.05 eV/Å, so either may be a shelf and no true minimum.", "top_above_the_reactants_eV": {"rev-vdW-DF2": 0.05, "r²SCAN+rVV10": -0.02, "optB88-vdW": 0.1, "RPBE": 0.05, "range": "0.12 eV, of values near zero (0.12 eV without RPBE)"}, "reaction_energy_eV": {"rev-vdW-DF2": -0.8, "r²SCAN+rVV10": -1.02, "optB88-vdW": -0.74, "RPBE": -1.02, "range": "0.28 eV, 31% of their mean size (0.28 eV without RPBE)", "signs": "agree"}, "rates": {"about": "By transition-state theory, at kT/h over the highest in free energy of the top and the two sides, with no tunnelling, diffusion or count of equivalent paths. Where two fragments meet, a constant is per site, and is to be multiplied by both coverages. The adsorbate's atoms vibrate harmonically on a rigid slab, with imaginary modes and those under 50 cm⁻¹ raised to that, which understates the entropy of what is loosely bound.", "°C": [200, 300, 400], "forward": {"rev-vdW-DF2_zero_point_change_to_the_top_eV": -0.02, "rev-vdW-DF2_prefactor_over_the_top_at_300_°C_per_s": "6.6e+12", "log10_rate_constant_per_s": {"rev-vdW-DF2": [12.4, 12.5, 12.5], "r²SCAN+rVV10": [13.0, 13.1, 13.1], "optB88-vdW": [11.9, 12.0, 12.2], "RPBE": [12.4, 12.5, 12.6], "range": [1.1, 1.1, 0.9], "range_without_RPBE": [1.1, 1.1, 0.9]}}, "backward": {"rev-vdW-DF2_zero_point_change_to_the_top_eV": 0.0, "rev-vdW-DF2_prefactor_over_the_top_at_300_°C_per_s": "1.5e+12", "log10_rate_constant_per_s": {"rev-vdW-DF2": [3.0, 4.6, 5.8], "r²SCAN+rVV10": [1.3, 3.3, 4.6], "optB88-vdW": [3.1, 4.7, 5.8], "RPBE": [0.7, 2.7, 4.1], "range": [2.4, 2.0, 1.7], "range_without_RPBE": [1.8, 1.4, 1.2]}}}, "in_rev-vdW-DF2": {"apart": {"WOCl3*": "W to 5 Si and 2 W; Cl to 1 Si (×2); O to 1 Si and 1 W", "WOCl2*": "W to 4 Si and 2 W; Cl to 1 Si; O to 1 Si and 1 W", "Cl*": "Cl to 1 Si"}, "along_the_path": {"before": {"eV_against_the_top_on_the_structures_mesh": 0.0, "parting_W1–Cl2_Å": 2.78, "bonded": "W to 4 Si and 2 W; Cl to 1 Si (×2); O to 1 Si and 1 W"}, "top": {"eV_against_the_top_on_the_structures_mesh": 0.0, "parting_W1–Cl2_Å": 2.89, "bonded": "W to 4 Si and 2 W; Cl to 1 Si; O to 1 Si and 1 W"}, "after": {"eV_against_the_top_on_the_structures_mesh": -0.3, "parting_W1–Cl2_Å": 3.83, "bonded": "W to 5 Si and 2 W; Cl to 1 Si; O to 1 Si and 1 W"}}, "at_the_top": {"bonds_to_the_slab_Å": {"W1–Si(s)": [2.54, 2.55, 2.56, 2.64], "W1–W(s)": [3.09, 3.17], "Cl2–Si(s)": [2.15], "O5–Si(s)": [1.68], "O5–W(s)": [2.17]}, "own_bonds_Å": {"W1–Cl2": 2.89, "W1–Cl3": 2.44, "W1–Cl4": 2.42, "W1–O5": 2.1}, "bader_charge_e": -2.0, "bader_charges_e": {"W1": 1.09, "Cl2": -0.65, "Cl3": -0.54, "Cl4": -0.54, "O5": -1.36}, "work_function_eV": {"clean": 4.63, "with_it": 5.37}, "d_band_centre_of_the_bonded_atoms_when_clean_eV": -0.31, "largest_move_of_a_slab_atom_Å": 0.37, "wavenumbers_cm-1": "7i 53 69 87 103 126 131 151 169 269 280 294 381 410 628", "structure_Å": "W1 0.00 0.00 0.75; Cl2 -2.16 1.34 2.11; Cl3 1.43 1.25 2.28; Cl4 -0.76 -1.49 2.50; O5 1.51 -1.46 0.72; Si(s) -0.01 -0.12 -1.80; W(s) -0.74 2.29 -1.19; W(s) 2.43 -0.79 -1.14; Si(s) 1.65 1.58 -0.42; Si(s) -1.60 -1.72 -0.45; Si(s) -2.35 0.69 0.07; Si(s) 1.15 -2.88 -0.09"}}, "doubts": ["Some of these results are doubtful; see the notes after them."], "notes_on_the_results": {"doubts": ["WOCl3* moves an atom of the slab by 1.48 Å, so it doesn't simply lie on the face as that was cut."]}, "run_times": ["a search for a fragment's poses with the learned potential PET-MAD (89 atoms): 743 s on 16 vCPUs (AMD EPYC).", "a search for a step's saddles with the learned potential PET-MAD (89 atoms): 503 s on 16 vCPUs (AMD EPYC).", "rev-vdW-DF2 search for a saddle and its ends in our DFT code, with the learned potential PET-MAD choosing the steps (89 atoms): 1,730 s on 16 vCPUs (AMD EPYC).", "rev-vdW-DF2 relaxation of a slab in our DFT code (84 atoms): 26 s on 16 vCPUs (AMD EPYC).", "rev-vdW-DF2 single point on a slab in our DFT code, with a search for lower electronic states, 3 runs (84 to 89 atoms): 16 to 254 s each on 16 vCPUs (AMD EPYC).", "r²SCAN+rVV10 single point on a slab in our DFT code, with a search for lower electronic states, 2 runs (84 to 89 atoms): 82 to 199 s each on 16 vCPUs (AMD EPYC).", "optB88-vdW single point on a slab in our DFT code, with a search for lower electronic states, 2 runs (84 to 89 atoms): 29 to 55 s each on 16 vCPUs (AMD EPYC).", "RPBE single point on a slab in our DFT code, with a search for lower electronic states, 2 runs (84 to 89 atoms): 19 to 36 s each on 16 vCPUs (AMD EPYC).", "searches for saddles and their ends with a learned potential, and not DFT (89 atoms): 13 s on one shared H100.", "rev-vdW-DF2 force constants of an adsorbate by finite differences in our DFT code (89 atoms): 472 s on 16 vCPUs (AMD EPYC)."]}